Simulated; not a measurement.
{"formula": "Ba2Zn3Al5", "space_group": "P-4m2", "property": "optical response and colour of a metal", "method": {"name": "r²SCAN", "program": "dft", "known_error": "In our tests on 21 metals, its reflectance near 633 nm missed the measured one by 4 percentage points in the median, but by 19 to 28 in copper, TiN and AuAl₂, and in an earlier test by 38 in VN."}, "notes": ["The spectrum is that of independent particles, without local fields or spin–orbit coupling. The free electrons' damping isn't calculated, but taken as 0.1 eV. The transitions between bands are smeared by 0.1 eV, and their lifetimes, which would smooth peaks and dips, are left out.", "A reflectance is a flat surface's at normal incidence, and the colour is that of its mirror reflection in daylight. They and ε are means over polarisations. The film is free-standing and has that mean ε, and the sunlight is AM1.5G. The sphere is far smaller than the wavelength, and a value for a range is a mean over photon energy.", "The lowest plasmon is taken as the first energy at which ε₁ rises through zero with an ε₂ under 2, or under 5 if that zero is sharp. The strongest peak of energy loss can lie far higher. Over 8 eV ε₁ often grazes zero, so the plasmon can be many eV wide, and another zero could have counted. Its energy hasn't been tested against measurement."], "values": {"unscreened_plasma_energy_of_free_electrons_eV": 4.44, "least_unscreened_plasma_energy_over_polarisations_eV": 3.65, "polarisation_of_plasmon_and_onset": "across c", "lowest_plasmon_eV": 11.47, "interband_onset_eV": null, "reflectance_percent": {"450 nm": 56, "550 nm": 58, "633 nm": 59, "650 nm": 59}, "permittivity_at_633_nm": {"ε1": -3.3, "ε2": 26}, "interband_ε2": {"0.5 eV": 53, "0.75 eV": 37, "1 eV": 23, "1.25 eV": 19, "1.5 eV": 25, "2 eV": 25, "3 eV": 17, "5 eV": 4.4}, "plasmonic_quality_−ε1/ε2_at_633_nm": 0.13, "colour_CIELAB": {"L*": 81, "a*": 0, "b*": 1, "C*": 1}, "sunlight_absorbed_by_an_opaque_piece_percent": 39, "daylight_through_a_10_nm_film_percent": 20, "width_of_hyperbolic_range_eV": 0.0, "absorption_of_a_small_sphere_in_water_um2_per_um3": {"400 to 700 nm": 14, "700 to 1350 nm": 5.8}, "mean_interband_ε2_from_800_to_2500_nm": 29}, "structure": {"cell": {"a": 4.5, "c": 11.233}, "sites": [["Ba", "2g", 0, 0.5, 0.2467], ["Zn", "1a", 0, 0, 0], ["Zn", "2g", 0, 0.5, 0.8768], ["Al", "1b", 0.5, 0.5, 0], ["Al", "1c", 0.5, 0.5, 0.5], ["Al", "1d", 0, 0, 0.5], ["Al", "2g", 0, 0.5, 0.6368]], "relaxed_in": "r²SCAN", "starting_structure": "a calculated one from the Alexandria database"}, "ground_state": {"method": "r²SCAN", "program": "dft", "energy_above_hull_meV_per_atom": 30, "magnetic_order": "none"}, "notes_on_the_results": {"notes": ["The free electrons' plasma energy is 4.44 eV (4.8 across c and 3.6 along c). The plasmon is given for light polarised across c, where the crystal conducts best. That polarisation's ε₁ first rises through zero at 1.22 eV, but with an ε₂ of 19 that is too damped to count as a plasmon. The lowest zero that is sharp, or has little loss, is the plasmon at 11.47 eV.", "Up to 8 eV, the mean ε₂ of the transitions between bands has a local peak of 26 at 1.8 eV. For light polarised across c, the ε₂ of the transitions between bands is already over 1 at 0.3 eV, the lowest energy that is looked at, so no onset is given. A clear window, in which it stays under 1 just above the plasmon, is looked for only where the plasmon lies under 5 eV.", "At 633 nm, by axis, ε is −5.2 + 29i across c and 0.62 + 19i along c. Depending on the polarisation, it reflects 63% across c and 52% along c, a contrast of 11 points.", "The absorption of a small sphere of it in water has no strong, clear peak between 0.5 and 5 eV, but rises to 111 μm² per μm³ by 5 eV. The sphere's plasmon needs ε₁ near −3.5 and a small ε₂.", "From 1.77 eV to 2.35 eV, ε₁ is negative for one polarisation and positive for another, and that is the widest of several such stretches. But to count as hyperbolic it has to be larger in size than ε₂ in both, and no such range is 0.05 eV wide. Within that stretch it comes nearest at 1.85 eV, where ε is −1.5 + 30i across c and 0.86 + 19i along c.", "The remaining notes are on the crystal's structure and ground state.", "Another structure of this formula, one from Alexandria in space group Ibam, lies 16 meV per atom below the crystal."]}, "run_times": {"this_property": ["r²SCAN single point with independent-particle optics (10 atoms, 256 k-points, 128-point k-mesh for the optics, 112 bands, k·p interpolation between the k-points): 62 s on 4 vCPUs (AMD EPYC)."]}}